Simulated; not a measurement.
{"step": "Ru(PF3)3* → Ru(PF3)2* + PF3*", "face": "RuAl(110)", "about": "Part of a network of reactions for the thermal atomic layer deposition of RuAl on itself. The slab was cut from the crystal at rev-vdW-DF2's lattice (a = 2.993 Å), and is 6.3 Å thick, with its lowest 50% of atoms held and Al and Ru outermost. In rev-vdW-DF2 its surface energy is 42% above that of the lowest face that was tried, (100), at chemical potentials midway between those of the film's equilibria with its two neighbouring solids. In rev-vdW-DF2's tests of this slab with Cl, CO and an adatom, a finer k-mesh than the energies' moved an energy of adsorption by up to 0.007 eV (0.4%), a wider cell (where the site was the same) by 0.01 eV (0.6%), and more held layers by 0.05 eV (2.7%), where the percentages are of those energies' mean size. The clean slab has no moment in rev-vdW-DF2, but r²SCAN+rVV10 has a magnetic state that is 1 meV an atom lower, which isn't used.", "method": "Plane-wave PAW DFT in our DFT code. rev-vdW-DF2 made the structures and vibrations, from starts that learned potentials proposed, and r²SCAN+rVV10, optB88-vdW and RPBE are single points on those structures. optB88-vdW is close kin to rev-vdW-DF2, so their agreement shows little, and RPBE has no dispersion, so it binds large fragments too weakly. A star marks what is adsorbed. Each fragment is alone in its cell on a clean face, where a film that grows is crowded and rough. Energies are electronic, with no zero-point energy unless they say so. The slab is Al56Ru56, with its lowest 56 atoms held, in a cell of 1.77 nm² by 25 Å, with a dipole correction. Its k-mesh is 2×2 shifted for structures and 3×3 shifted for energies, which are extrapolated from a Gaussian smearing of 0.2 eV. Each energy had a search for lower electronic states. rev-vdW-DF2's also tested for a magnet, and the other methods have spin only where it found one. Wavenumbers are with the slab held still, so by the reduced mass the stretch of a bond to one of its atoms is too low, by up to about half where that atom is much the lighter. Reactants and products are each at their lowest found, and apart, from runs that aren't among those timed here. Atoms count as bonded within 1.22 times the sum of their covalent radii plus 0.1 Å, and hollows of different stacking aren't told apart.", "search": "The learned potential PET-MAD began 18 scans and 40 guesses with the bonds half made, and refined the lowest, which it also tried at 24 other places. Another learned potential climbed from 32 copies of the lowest tops. DFT tried 3 of the lowest paths, and a lower one may exist. Moves between sites and conformers are taken to be faster than the step. One calculator jumped between all these structures, which is the likely cause of any warning on its trajectory's energy.", "known_errors": ["Against 15 barriers of small molecules on Ru, Rh, Ir and NiAl, derived from measurements (three are those of functionals that match molecular beams, one of them RPBE), the mean absolute error was 0.41 eV (46% of the mean size) in rev-vdW-DF2, 0.50 (55%) in r²SCAN+rVV10, 0.35 (39%) in optB88-vdW and 0.16 (18%) in RPBE. On average rev-vdW-DF2 put the 7 from the gas 0.56 eV (77%) too low, the 5 splittings on the surface 0.29 eV (31%) too low and the 3 recombinations 0.28 eV (22%) too high. In rev-vdW-DF2, 29 differences between them of over 0.2 eV (0.87 on average) were 58% off, and 86% had the right sign. So rev-vdW-DF2 missed our pass mark (0.2 eV and 25%, with differences under 50% off and 85% right in sign). RPBE met it. Trends between faces are barely tested. No measured case had a halogen, a precursor or a large ligand, or was on Mo or a silicide.", "In all 26 whole reactions that were checked against tabulated enthalpies (of metal halides, carbonyls and RuO₄), all four methods put the way from the gaseous precursor to the film too far uphill, by a mean 1.6 to 1.9 eV a molecule (47% to 57% of the mean size). Their spread doesn't show this error, and how it's shared among the steps is unknown.", "A random 162 steps were searched again on PET-MAD alone, about three times as hard and from another seed. In rev-vdW-DF2 its top was over 0.1 eV lower (about 14% of a typical barrier) in 24, and that much higher in 11. Only 10 of the lower ones were converged saddles that lead to the products, and those were at most 0.5 eV lower.", "As a test of the program alone, VASP made r²SCAN+rVV10 single points on the same structures for 1099 steps of smaller fragments without spin. Its barriers differed from our DFT code's by a mean 0.004 eV (0.6% of their mean size), and by at most 0.03."], "outcome": "The top is a saddle that was converged on DFT's forces, with a negative curvature along its mode. DFT relaxations from its two sides gave the structures before and after it. Those could stop at 0.05 eV/Å, so either may be a shelf and no true minimum.", "top_above_the_reactants_eV": {"rev-vdW-DF2": 0.17, "r²SCAN+rVV10": 0.26, "optB88-vdW": 0.14, "RPBE": 0.06, "range": "0.20 eV, 127% of their mean size (0.12 eV without RPBE)"}, "reaction_energy_eV": {"rev-vdW-DF2": -0.62, "r²SCAN+rVV10": -0.62, "optB88-vdW": -0.58, "RPBE": -0.74, "range": "0.16 eV, 25% of their mean size (0.04 eV without RPBE)", "signs": "agree"}, "rates": {"about": "By transition-state theory, at kT/h over the highest in free energy of the top and the two sides, with no tunnelling, diffusion or count of equivalent paths. Where two fragments meet, a constant is per site, and is to be multiplied by both coverages. The adsorbate's atoms vibrate harmonically on a rigid slab, with imaginary modes and those under 50 cm⁻¹ raised to that, which understates the entropy of what is loosely bound.", "°C": [200, 300, 400], "forward": {"rev-vdW-DF2_zero_point_change_to_the_top_eV": -0.01, "rev-vdW-DF2_prefactor_over_the_top_at_300_°C_per_s": "6.1e+12", "log10_rate_constant_per_s": {"rev-vdW-DF2": [11.0, 11.3, 11.6], "r²SCAN+rVV10": [10.1, 10.6, 10.9], "optB88-vdW": [11.3, 11.6, 11.8], "RPBE": [12.2, 12.3, 12.4], "range": [2.1, 1.7, 1.5], "range_without_RPBE": [1.2, 1.0, 0.9]}}, "backward": {"rev-vdW-DF2_zero_point_change_to_the_top_eV": 0.0, "rev-vdW-DF2_prefactor_over_the_top_at_300_°C_per_s": "3.4e+12", "log10_rate_constant_per_s": {"rev-vdW-DF2": [4.1, 5.6, 6.6], "r²SCAN+rVV10": [3.2, 4.8, 6.0], "optB88-vdW": [4.8, 6.2, 7.1], "RPBE": [4.0, 5.5, 6.5], "range": [1.6, 1.4, 1.1], "range_without_RPBE": [1.6, 1.4, 1.1]}}}, "in_rev-vdW-DF2": {"apart": {"Ru(PF3)3*": "Ru to 2 Al and 2 Ru; P to 1 Ru", "Ru(PF3)2*": "Ru to 2 Al and 2 Ru; P to 1 Ru", "PF3*": "P to 1 Ru"}, "along_the_path": {"before": {"eV_against_the_top_on_the_structures_mesh": -0.19, "parting_Ru1–P3_Å": 2.97, "bonded": "Ru to 2 Al and 2 Ru; P to 1 Ru"}, "top": {"eV_against_the_top_on_the_structures_mesh": 0.0, "parting_Ru1–P3_Å": 3.66, "bonded": "Ru to 1 Al and 2 Ru; P to 1 Ru"}, "after": {"eV_against_the_top_on_the_structures_mesh": -0.62, "parting_Ru1–P3_Å": 4.77, "bonded": "Ru to 2 Al and 2 Ru; P to 1 Ru"}}, "at_the_top": {"bonds_to_the_slab_Å": {"Ru1–Ru(s)": [2.38, 3.01], "Ru1–Al(s)": [2.54], "P3–Ru(s)": [2.19]}, "own_bonds_Å": {"F2–P3": 1.6, "P3–F4": 1.59, "P3–F5": 1.59, "Ru1–P7": 2.22, "F6–P7": 1.58, "P7–F8": 1.59, "P7–F9": 1.58, "Ru1–P11": 2.18, "F10–P11": 1.59, "P11–F12": 1.58, "P11–F13": 1.59}, "bader_charge_e": -0.59, "bader_charges_e": {"Ru1": -0.31, "F2": -0.81, "P3": 2.25, "F4": -0.81, "F5": -0.81, "F6": -0.8, "P7": 2.35, "F8": -0.81, "F9": -0.78, "F10": -0.81, "P11": 2.33, "F12": -0.81, "F13": -0.79}, "work_function_eV": {"clean": 4.91, "with_it": 5.31}, "d_band_centre_of_the_bonded_atoms_when_clean_eV": -0.83, "largest_move_of_a_slab_atom_Å": 0.2, "wavenumbers_cm-1": "16i 26 29 33 39 42 50 51 59 67 93 130 160 175 187 191 195 198 206 261 286 328 341 343 349 353 364 478 486 495 755 772 773 782 783 798 802 820 836", "structure_Å": "Ru1 0.00 0.00 1.97; F2 1.96 -2.09 3.21; P3 1.48 -3.33 2.32; F4 2.49 -4.38 2.96; F5 0.24 -3.73 3.24; F6 -2.62 0.15 3.87; P7 -1.46 -0.83 3.42; F8 -2.39 -2.09 3.12; F9 -0.98 -1.27 4.86; F10 1.62 2.77 3.02; P11 0.36 1.81 3.13; F12 -0.76 2.93 3.14; F13 0.45 1.61 4.70; Al(s) 1.37 -0.56 -0.09; Ru(s) 1.21 2.00 0.07; Ru(s) -1.36 0.28 0.04; Ru(s) 1.24 -3.09 0.16"}}, "notes": ["Whatever has over nine atoms other than H is in a wider cell than the rest. Each energy is taken against its own cell's clean slab."], "doubts": ["Some of these results are doubtful; see the notes after them."], "notes_on_the_results": {"doubts": ["Ru(PF3)2* has a pose 0.21 eV lower in rev-vdW-DF2 that counts as broken, though its Ru–F distance is only 2.61 Å, so its energy depends on where a bond is taken to end."]}, "run_times": ["a search for a fragment's poses with the learned potential PET-MAD (125 atoms): 843 s on 16 vCPUs (AMD EPYC).", "a search for a step's saddles with the learned potential PET-MAD (125 atoms): 2,208 s on 16 vCPUs (AMD EPYC).", "rev-vdW-DF2 search for a saddle and its ends in our DFT code, with the learned potential PET-MAD choosing the steps, 2 runs (125 atoms): 822 to 3,219 s each on 16 vCPUs (AMD EPYC).", "rev-vdW-DF2 relaxation of a slab in our DFT code (112 atoms): 59 s on 16 vCPUs (Intel Xeon).", "rev-vdW-DF2 single point on a slab in our DFT code, with a search for lower electronic states, 3 runs (112 to 125 atoms): 43 to 1,091 s each on 16 vCPUs (AMD EPYC, Intel Xeon).", "r²SCAN+rVV10 single point on a slab in our DFT code, with a search for lower electronic states, 2 runs (112 to 125 atoms): 177 to 261 s each on 16 vCPUs (AMD EPYC).", "optB88-vdW single point on a slab in our DFT code, with a search for lower electronic states, 2 runs (112 to 125 atoms): 92 to 302 s each on 16 vCPUs (AMD EPYC, Intel Xeon).", "RPBE single point on a slab in our DFT code, with a search for lower electronic states, 2 runs (112 to 125 atoms): 69 to 91 s each on 16 vCPUs (AMD EPYC).", "searches for saddles and their ends with a learned potential, and not DFT (125 atoms): 44 s on one shared H100.", "rev-vdW-DF2 force constants of an adsorbate by finite differences in our DFT code, 3 runs (125 atoms): 642 to 812 s each on 16 vCPUs (AMD EPYC)."]}